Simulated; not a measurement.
{"formula": "(Br3)(AsF6)", "space_group": "P-1", "property": "band gap", "method": {"name": "HSE06, without phonons or spin–orbit coupling, but for the values that name the coupling", "program": "dft", "known_error": ""}, "notes": ["HSE06's band edges were sought on its k-mesh, at points where the ground state's bands lie at or near their edges, and where its own levels pointed to a narrower gap. So a place that symmetry doesn't fix is usually taken from those bands, and is only rough.", "Coordinates of k are in the reciprocal axes of the conventional cell."], "structure": {"cell": {"a": 5.293, "b": 7.598, "c": 9.639, "alpha": 91.17, "beta": 79.49, "gamma": 80.23}, "sites": [["As", "2i", 0.0526, 0.2313, 0.1993], ["Br", "2i", 0.293, 0.2311, 0.5465], ["Br", "2i", 0.3203, 0.1789, 0.7797], ["Br", "2i", 0.4088, 0.6305, 0.1717], ["F", "2i", 0.0312, 0.0287, 0.2787], ["F", "2i", 0.0872, 0.4353, 0.1213], ["F", "2i", 0.1788, 0.6568, 0.6645], ["F", "2i", 0.1799, 0.7993, 0.8979], ["F", "2i", 0.2966, 0.1209, 0.0653], ["F", "2i", 0.2992, 0.2614, 0.2941]], "relaxed_in": "r²SCAN+rVV10", "starting_structure": "a calculated one from the Materials Project"}, "values": {"band_gap_eV": 3.05, "gap_type": "indirect", "valence_top_at": "zone-boundary point k = (0.5, 0.5, 0.5)", "conduction_bottom_at": "near k = (0.27, 0.31, −0.37)", "least_direct_gap_eV": 3.1, "least_direct_gap_at": "near k = (0.38, 0.34, −0.33)", "band_gap_with_spin_orbit_eV": 3.03}, "ground_state": {"method": "r²SCAN+rVV10", "program": "dft", "energy_above_hull_meV_per_atom": 0, "band_gap_eV": 2.01, "magnetic_order": "none"}, "notes_on_the_results": {"notes": ["The gap with spin–orbit coupling is HSE06's, less the 0.02 eV that the coupling takes from the gap in r²SCAN on this structure."]}, "run_times": {"this_property": ["HSE06 single point with band energies (20 atoms, 30 k-points, bands at 8 k-points): 25 s on 16 vCPUs (AMD EPYC).", "r²SCAN single point (20 atoms, 24 k-points): 10 s on 4 vCPUs (AMD EPYC).", "r²SCAN single point (20 atoms, 112 k-points): 11 s on 16 vCPUs (AMD EPYC).", "r²SCAN single point with band energies, 3 runs (20 atoms, 24 k-points): from 6 s (bands at 38 k-points) to 12 s (bands at 132 k-points) on 16 vCPUs (AMD EPYC), summing to 25 s.", "r²SCAN+SOC single point with band energies (20 atoms, 24 k-points, with a search for the band edges over many further k-points): 18 s on 16 vCPUs (AMD EPYC).", "Together these used 22 vCPU-minutes.", "Of these, the runs added for a study of the band edges with spin–orbit coupling (methods run: r²SCAN, r²SCAN+SOC) used 15 vCPU-minutes.", "A calculation may also rest on runs that weren't added for it."]}}